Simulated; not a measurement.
{"formula": "U2Ni2In", "space_group": "P4/mbm", "property": "Bader charges", "method": {"name": "r²SCAN, with Bader's analysis of the density", "program": "our DFT code", "known_error": "In our tests on over 100 crystals, our DFT code's and VASP's mean charges of an element differed by 0.01 e in the median, and by about 0.3 e at most, in perchlorates, where our DFT code's match a calculation with all the electrons."}, "notes": ["A Bader charge is not an oxidation state: in a salt it's usually smaller, and in an alloy it also counts how the atoms share the space.", "Our own script averages the atoms' charges, and gives any maximum of the density on a bond between two like atoms of a non-metal or metalloid to those atoms.", "Electrons between the atoms, as in an electride, count as an atom's unless the density has a maximum there.", "The values leave out spin–orbit coupling.", "The remaining notes are on the crystal's structure and ground state.", "A partly filled 5f shell has several states in r²SCAN, and a calculation can end in one that is up to 0.1 eV per atom above the lowest, with another gap and another ranking of the magnetic orders. In our tests, r²SCAN's volumes for metals with moments on uranium ran from 4% too small to 7% too large.", "DFT can miss strong correlation in the 5f bands of uranium, so the real states at the Fermi level may be quite different.", "r²SCAN can give a metal moments that are too large, or that the real one lacks, and can choose the wrong order."], "caution": "The crystal's structure or ground state is in some doubt; see the notes after the results.", "structure": {"cell": {"a": 7.479, "c": 3.522}, "sites": [["U", "4g", 0.1722, 0.6722, 0], ["Ni", "4h", 0.3749, 0.8749, 0.5], ["In", "2b", 0, 0, 0.5]], "relaxed_in": "r²SCAN", "starting_structure": "a calculated one from the Materials Project"}, "values": {"mean_charges_e": {"U": 1.22, "Ni": -1.0, "In": -0.44}, "mean_basin_volumes_Å3": {"U": 21.3, "Ni": 16.5, "In": 22.9}}, "ground_state": {"method": "r²SCAN", "program": "our DFT code", "energy_above_hull_meV_per_atom": 98, "magnetic_order": "antiferromagnetic"}, "notes_on_the_results": {"notes": ["The remaining notes are on the crystal's structure and ground state.", "The ground state's moments on uranium are the spins alone, without the orbital moments that spin–orbit coupling brings. The real moments on uranium, and their order, may be quite different, and in many such metals they vanish."]}, "run_times": {"this_property": ["Our DFT code, r²SCAN single point with Bader charges (20 atoms, 256 k-points, spin-polarised): 9.8 min on 16 vCPUs (AMD EPYC)."]}}